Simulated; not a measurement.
{"formula": "Ta5GaGe2", "space_group": "I4/mcm", "property": "relaxed structure and formation energy", "method": {"name": "r²SCAN", "program": "our DFT code", "known_error": "On alloys and other crystals with few anions or none in our tests, it missed measured formation enthalpies by 0.05 eV per atom and volumes by 1.5% on average. Its competing phases and elements may have used any of our builds. Put on one zero, their energies agreed within 0.13 meV per atom in nine of ten, but about one magnetic run in fifty ended in another state."}, "notes": ["A learned potential took the relaxation's first steps, and DFT finished it. No distortion of lower symmetry was looked for, except any that an order of spins or orbitals brings, so the crystal may be unstable against one.", "The values with spin–orbit coupling rest on a further run, with no atom moved. All the others leave it out. In our tests on six compounds, our DFT code and VASP differed by 0.01 eV per atom on average in the coupling's effect on the formation energy.", "The hull is built from a list of measured and predicted phases of these elements, in the same method. Most of those were relaxed by a learned potential and then loosely by DFT, which in a few left the potential's cell as it was.", "In our tests the cohesive energies of 22 transition metals missed by 0.4 eV per atom on average, and a compound carries its elements' errors in proportion.", "The states at the Fermi level are averaged over about 0.1 eV.", "A label such as Ta1 counts that element's sites, in the structure's order.", "The formation energy is relative to bcc Ta, α-Ga and diamond Ge.", "Our list of phases has no other structure of this formula, so none was compared."], "structure": {"cell": {"a": 6.642, "c": 12.021}, "sites": [["Ta", "4c", 0, 0, 0], ["Ta", "16l", 0.1617, 0.6617, 0.1535], ["Ga", "4a", 0, 0, 0.25], ["Ge", "8h", 0.3647, 0.8647, 0]], "relaxed_in": "r²SCAN", "before_relaxation": {"source": "a guess, made by putting other elements into another crystal's structure, and relaxing or resizing it with learned potentials", "space_group": "I4/mcm", "cell": {"a": 6.664, "c": 11.934}, "sites": [["Ta", "4c", 0, 0, 0], ["Ta", "16l", 0.1615, 0.6615, 0.1538], ["Ga", "4a", 0, 0, 0.25], ["Ge", "8h", 0.3642, 0.8642, 0]]}}, "values": {"formation_energy_eV_per_atom": -0.42, "energy_above_hull_meV_per_atom": 0, "cohesive_energy_eV_per_atom": 6.72, "band_gap_eV": 0.0, "states_at_fermi_level_per_eV_per_atom": 0.17, "unenhanced_sommerfeld_coefficient_mJ_per_K2_per_mol_of_atoms": 0.39, "density_g_per_cm3": 14.02, "volume_Å3_per_atom": 16.58, "magnetic_order": "none", "formation_energy_with_spin_orbit_eV_per_atom": -0.436, "band_gap_with_spin_orbit_eV": 0.0, "states_at_fermi_level_with_spin_orbit_per_eV_per_atom": 0.11, "dimensions_of_bonding": 3, "is_polar": false, "nearest_neighbours_Å": {"Ge–Ge": 2.54, "Ta–Ge": 2.58, "Ta–Ga": 2.75}, "neighbours": {"Ta1": "4 Ge at 2.58 Å, 2 Ga at 3.01 Å and 8 Ta at 3.10 Å", "Ta2": "3 Ge (1 at 2.65 and 2 at 2.71 Å), 2 Ga at 2.75 Å and 10 Ta at 2.85 to 3.52 Å", "Ga": "10 Ta (8 at 2.75 and 2 at 3.01 Å)", "Ge": "1 Ge at 2.54 Å and 8 Ta (2 at 2.58, 2 at 2.65 and 4 at 2.71 Å)"}, "shortest_distances_of_other_pairs_Å": {"Ga–Ge": 3.96}, "lowest_mixture_of_other_formulas": [{"formula": "Ta5Ge3", "space_group": "I4/mcm", "share_of_atoms": 0.5, "formation_energy_eV_per_atom": -0.418, "structure_is_from": "our own calculations"}, {"formula": "Ta5Ga2Ge", "space_group": "I4/mcm", "share_of_atoms": 0.5, "formation_energy_eV_per_atom": -0.384, "structure_is_by_analogy": true}], "energy_above_that_mixture_meV_per_atom": -19}, "notes_on_the_results": {"notes": ["The relaxed crystal is itself among the listed phases, one built by analogy with a form of Ta₅GaB₂.", "No lower state came from starting with parallel spins.", "It has no gap, as the valence and conduction bands overlap, by at least 0.44 eV.", "With spin–orbit coupling it has no gap, as the valence and conduction bands overlap by at least 0.12 eV. Without it there is none, as they overlap by at least 0.44 eV. The two overlaps come from different k-points, so a change in them needn't all be the coupling's."]}, "run_times": {"relaxation_and_ground_state": ["The learned potential PET-MAD, first guess at the structure, which DFT may not use (16 atoms): 10 s on 4 vCPUs (AMD EPYC).", "Our DFT code, r²SCAN single point, 5 runs (16 atoms): from 8 s (147 k-points, light settings) to 22 s (147 k-points, spin-polarised, light settings) on 4 vCPUs (AMD EPYC), summing to 78 s.", "Our DFT code, r²SCAN relaxation (16 atoms, 144 k-points, 6 steps): 13 s on 16 vCPUs (AMD EPYC).", "Our DFT code, r²SCAN single point with band energies, 3 runs (16 atoms, 200 k-points): from 12 s (bands at 90 k-points) to 32 s (bands at 302 k-points) on 16 vCPUs (AMD EPYC), summing to 57 s.", "Our DFT code, r²SCAN single point with band energies (16 atoms, 200 k-points, bands at 22 k-points): 25 s on 4 vCPUs (AMD EPYC).", "Our DFT code, r²SCAN single point with density of states (16 atoms, 75 k-points, 600-point k-mesh for the density of states): 12 s on 16 vCPUs (AMD EPYC).", "Our DFT code, r²SCAN+SOC single point with density of states (16 atoms, 75 k-points, 600-point k-mesh for the density of states): 2.0 min on 16 vCPUs (AMD EPYC).", "Our DFT code, r²SCAN+SOC single point with band energies (16 atoms, 75 k-points, bands at 11 k-points): 14 s on 16 vCPUs (AMD EPYC).", "Together these used 65 vCPU-minutes."]}}